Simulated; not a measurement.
{"formula": "Cu2HgSiTe4", "space_group": "I-42m", "property": "point defect", "of": {"defect": "F on Te's site"}, "method": {"name": "HSE06 supercell at one k-point, with the atoms relaxed from where r²SCAN+rVV10 left them after a search in PBEsol, and corrected for its size, with r²SCAN+rVV10's changes of energy in a larger supercell of 128 atoms", "program": "VASP 6.6.1, with our DFT code for the band gap and the permittivities, and pydefect 0.10.1 for the correction", "known_error": "Twenty donors' levels were 0.13 eV from measured ones on average, but the eight deeper than 0.1 eV were 0.3 off and the worst 1.2; those tests had no larger supercell and no relaxation in the hybrid."}, "notes": ["Only the nearest neighbours are listed, so longer bonds may be left out.", "A shallow level's depth isn't the hybrid's own, since the model takes its mass and permittivity from the study in r²SCAN.", "The remaining notes are on the crystal's structure and ground state.", "The ground state's two gaps alone don't show whether spin–orbit coupling has inverted the bands.", "r²SCAN+rVV10 puts Cu's and Ag's filled d levels too high, so such a compound's gap is typically 0.6 to 1.1 eV too narrow, and can close.", "With spin–orbit coupling a gap in r²SCAN+rVV10 is usually too narrow, unless the bands are inverted, so it needn't be nearer the real one than the gap without."], "caution": "Some of these results are doubtful; see the notes after them.", "structure": {"cell": {"a": 6.116, "c": 11.78}, "sites": [["Cu", "4d", 0, 0.5, 0.25], ["Hg", "2a", 0, 0, 0], ["Si", "2b", 0, 0, 0.5], ["Te", "8i", 0.2295, 0.2295, 0.3646]], "relaxed_in": "r²SCAN+rVV10", "starting_structure": "a calculated one from the Materials Project"}, "values": {"host_band_gap_eV": 0.84, "stable_charges": [1, 0], "transition_levels": [{"charges": "+1/0", "above_valence_band_eV": 0.84, "below_conduction_band_eV": 0.0, "kind": "shallow donor"}]}, "ground_state": {"method": "r²SCAN+rVV10", "program": "our DFT code", "energy_above_hull_meV_per_atom": 0, "magnetic_order": "none"}, "notes_on_the_results": {"notes": ["Charges from +1 to −1 were calculated, in a supercell of 48 atoms whose images lie 11.3 Å apart. There, at one mean-value k-point, away from Γ, VASP relaxed 14 defect structures with PBEsol, and then, with r²SCAN+rVV10, the best at each charge that the defect held. A relaxation stops, often at its first step in the second functional, once it is predicted to gain under 4 meV more in the first or 8 meV in the second, and that gain is counted. One that runs out of steps may have up to 50 meV left. The size correction (after Kumagai and Oba) uses a static permittivity of 13.5 to 16.0 by axis, from our DFT code's perturbation theory with r²SCAN. That functional gives this crystal a direct gap of only 0.36 eV, so the permittivity is a rough one, from a coarse k-mesh that avoids the points of high symmetry.", "VASP then relaxed the perfect cell and three of the defect's structures in HSE06, on the same lattice but without dispersion forces. The perfect cell's atoms moved by up to 0.03 Å, which gained 0.09 eV, and the defect's structures were given the same moves beforehand. The valence-band top is the perfect cell's highest level, moved by r²SCAN's step from its k-point to the true top. The gap of 0.84 eV is HSE06's by our DFT code on r²SCAN's structure, less the 0.01 eV by which relaxing narrowed it at the cell's k-point. These values leave out spin–orbit coupling, which narrows the ground state's gap by 0.16 eV.", "With r²SCAN+rVV10, VASP also relaxed the states that are stable or nearly so in a larger supercell, of 128 atoms whose images lie 17.0 Å apart, and corrected them likewise. That changed their energies by −0.03 eV at +1, +0.02 eV at 0 and −0.03 eV at −1. HSE06 wasn't run in that cell, and its energies at those charges are given the same changes.", "As the Fermi level rises through the gap, the defect's charge goes from +1 to 0. (+1/0) is shallow: no deeper state of its electron was found, and a hydrogen-like model with a calculated band mass of 0.16 free-electron masses binds it by under 0.01 eV. No negative state was found to be stable in the gap (though the crossing (+1/−1) lies only 0.09 eV inside the conduction band).", "Counting from the valence-band top, the study from r²SCAN+rVV10's energies, in HSE06's gap of 0.85 eV on r²SCAN's structure, has (+1/−1) at 0.70 eV.", "At a charge of +1, it has 1 Si at 1.60 Å, where Te had 1 Si at 2.53 Å, 2 Cu at 2.57 Å and 1 Hg at 2.82 Å (of which 2 Cu are now 3.74 Å away and 1 Hg is now 3.67 Å away), and lies 1.0 Å off the site.", "At a charge of −1 it can rearrange, but the best such structure that was found misses being stable by 0.20 eV where it comes nearest: it has 1 Si at 1.66 Å, 1 Cu at 2.67 Å and 1 Hg at 3.01 Å, where Te had 1 Si at 2.53 Å, 2 Cu at 2.57 Å and 1 Hg at 2.82 Å (of which 1 Cu is now 4.31 Å away), and lies 1.6 Å off the site, and one Hg atom has moved 1.7 Å off its site.", "The defect's own relaxation in HSE06 gained 0.02 eV at +1, 0.04 eV at 0 and 0.02 eV at −1."]}, "run_times": {"this_property": ["Our DFT code, r²SCAN single point, 2 runs (8 atoms): 7 s (75 k-points) and 16 s (200 k-points) on 4 vCPUs (AMD EPYC).", "Our DFT code, r²SCAN single point with band energies, 4 runs (8 atoms, 5×5×5 k-mesh): from 11 s (bands at 3 k-points) to 19 s (bands at 70 k-points) on 4 vCPUs (AMD EPYC), summing to 55 s.", "Our DFT code, HSE06 single point with band energies (8 atoms, 75 k-points, bands at 2 k-points): 59 s on 16 vCPUs (AMD EPYC).", "Our DFT code, HSE06 single point (8 atoms, 75 k-points): 40 s on 16 vCPUs (AMD EPYC).", "Our DFT code, r²SCAN DFPT permittivity and Born charges with their ground state (8 atoms, 75 k-points): 3.9 min on 16 vCPUs (AMD EPYC).", "Our DFT code, r²SCAN DFPT Γ-point phonons with their ground state (8 atoms, 75 k-points): 12 min on 16 vCPUs (AMD EPYC).", "pydefect, finite-size charge corrections, 16 runs: 2 to 3 s each on 4 vCPUs (AMD EPYC), summing to 44 s.", "Its runs, timed or not, include those on the perfect crystal, and the semilocal search for the defect's structures."]}}